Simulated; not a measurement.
{"title": "C in place of Si, by its depth in H-covered Si(001)-2×1", "sort": "surface segregation", "process": "epitaxy on Si from the vapour, or its doping, pretreatment or contamination", "equation": "C (deep) + Si (shallow) → C (shallow) + Si (deep)", "surface": "H-covered Si(001)-2×1: rows of dimers, eight to a cell. Each dangling bond bears H.", "series": [{"series": "surface segregation, as the dopant changes (crystal: Si; face: (001)-2×1; cover: H)", "what_changes": "the dopant", "here": "C"}, {"series": "surface segregation, as the cover changes (dopant: C; crystal: Si; face: (001)-2×1)", "what_changes": "the cover", "here": "H"}, {"series": "surface segregation, as the crystal changes (dopant: C; face: (001)-2×1; cover: H)", "what_changes": "the crystal", "here": "Si"}, {"series": "surface segregation, as the face changes (dopant: C; crystal: Si; cover: H)", "what_changes": "the face", "here": "(001)-2×1"}, {"series": "surface segregation, as the strain changes (dopant: C; crystal: Si; face: (001)-2×1; cover: H)", "what_changes": "the strain", "here": "none"}], "method": {"slab": "The slab has 14 atomic layers, and was built at the bulk's r²SCAN+rVV10 lattice constants. Its lowest two layers are held, as is the underside's ending of H. The top's reconstruction and cover were chosen, and weren't tested against others. The dopant was relaxed from the lattice's sites. No other form, such as an interstitial, was searched for. For this record DFT relaxed all but the 64 held atoms of the slab's 272 (Si₂₂₃CH₄₈), in a periodic cell of 15.37 by 15.37 Å at 90° (2.36 nm²) that is 32.5 Å high.", "dft": "Plane-wave PAW DFT in our DFT code, with a cutoff of 510 eV (around which the plane waves fade out), the single k-point (0.25, 0.25), Gaussian smearing of 0.02 eV and a dipole correction. Structures were converged on r²SCAN+rVV10's own forces, to 0.03 eV/Å unless a doubt says otherwise, by our optimiser, in which a learned potential only chooses the next point. Each energy is then a single point with a search for lower electronic states, magnetic ones included. The values in HSE06-D3(BJ), rev-vdW-DF2, RPBE and ωB97M-V are such single points on r²SCAN+rVV10's structures, and not those methods' own minima or saddles. RPBE has no dispersion term, so can put a state that dispersion binds, as it does a large adsorbed molecule, far too high.", "search": "Each slab was relaxed by DFT from the built lattice, with no search for rebuilt forms, so a lower form may exist."}, "known_errors": ["This sort of step missed our check against measurements. Against 6 measured segregation enthalpies on Si(001) and Ge(001), r²SCAN+rVV10 was off by 0.29 eV on average (53% of their mean size), and too low in 4. On the same structures the error was 0.30 eV (53%) in HSE06-D3(BJ), 0.26 eV (47%) in rev-vdW-DF2, 0.28 eV (51%) in RPBE. Of 9 differences over 0.3 eV between those cases, r²SCAN+rVV10 had the right sign in 8, and was off by 0.39 eV (72%) on average. The references are all one laboratory's, from growth that may not have reached equilibrium, and no compound was checked.", "On our structures, mostly of non-metals, VASP's single points repeated 133 of r²SCAN+rVV10's barriers to 0.008 eV on average (1% of their mean size), and 159 reaction energies to 0.012 eV (1%). A finer k-mesh moved such values by under 0.01 eV on average (under 1%), and by 0.17 eV at most.", "Segregation energies can depend more on the k-mesh than that average, where the dopant gives a carrier. A dopant can also give its carrier to the surface's own states, and its energy then needn't have levelled off by the deep reference's layer.", "Energies are electronic ones, extrapolated to no smearing, with no zero-point, thermal or entropy terms and no spin–orbit coupling. They hold for this slab and coverage, and the slab's size wasn't varied for this case."], "values": [{"quantity": "segregation energy to the top atomic layer", "definition": "The neutral slab's energy with the C atom there, less that with it in the ninth atomic layer, so it's negative where the shallower site is favoured. There is one C atom to 236 Å² of the face, so neither state is the dilute bulk's. In a covered site the C atom starts bonded to that site's H.", "eV": {"r²SCAN+rVV10": -0.94, "HSE06-D3(BJ)": -1.01, "rev-vdW-DF2": -0.85, "RPBE": -0.96, "ωB97M-V": -0.87}, "agreement": "The slab's 4 methods with dispersion agree on the sign, and span 0.16 eV, or 17% of r²SCAN+rVV10's value. RPBE, without dispersion, has the same sign as r²SCAN+rVV10."}, {"quantity": "segregation energy to the second atomic layer", "definition": "As for the value before, at this site.", "eV": {"r²SCAN+rVV10": -0.49, "HSE06-D3(BJ)": -0.51, "rev-vdW-DF2": -0.46, "RPBE": -0.49, "ωB97M-V": -0.48}, "agreement": "The slab's 4 methods with dispersion agree on the sign, and span 0.05 eV, or 10% of r²SCAN+rVV10's value. RPBE, without dispersion, has the same sign as r²SCAN+rVV10."}, {"quantity": "segregation energy to the third atomic layer (between the dimer rows)", "definition": "As for the value before, at this site.", "eV": {"r²SCAN+rVV10": 0.44, "HSE06-D3(BJ)": 0.44, "rev-vdW-DF2": 0.39, "RPBE": 0.38, "ωB97M-V": 0.47}, "agreement": "The slab's 4 methods with dispersion agree on the sign, and span 0.08 eV, or 18% of r²SCAN+rVV10's value. RPBE, without dispersion, has the same sign as r²SCAN+rVV10."}, {"quantity": "segregation energy to the third atomic layer (under a dimer row)", "definition": "As for the value before, at this site.", "eV": {"r²SCAN+rVV10": -0.6, "HSE06-D3(BJ)": -0.62, "rev-vdW-DF2": -0.56, "RPBE": -0.58, "ωB97M-V": -0.62}, "agreement": "The slab's 4 methods with dispersion agree on the sign, and span 0.06 eV, or 10% of r²SCAN+rVV10's value. RPBE, without dispersion, has the same sign as r²SCAN+rVV10."}, {"quantity": "segregation energy to the fourth atomic layer (between the dimer rows)", "definition": "As for the value before, at this site.", "eV": {"r²SCAN+rVV10": 0.28, "HSE06-D3(BJ)": 0.29, "rev-vdW-DF2": 0.26, "RPBE": 0.26, "ωB97M-V": 0.3}, "agreement": "The slab's 4 methods with dispersion agree on the sign, and span 0.04 eV, or 14% of r²SCAN+rVV10's value. RPBE, without dispersion, has the same sign as r²SCAN+rVV10."}, {"quantity": "segregation energy to the fourth atomic layer (under a dimer row)", "definition": "As for the value before, at this site.", "eV": {"r²SCAN+rVV10": -0.44, "HSE06-D3(BJ)": -0.46, "rev-vdW-DF2": -0.41, "RPBE": -0.42, "ωB97M-V": -0.47}, "agreement": "The slab's 4 methods with dispersion agree on the sign, and span 0.06 eV, or 14% of r²SCAN+rVV10's value. RPBE, without dispersion, has the same sign as r²SCAN+rVV10."}, {"quantity": "segregation energy to the sixth atomic layer", "definition": "As for the value before, at this site.", "eV": {"r²SCAN+rVV10": -0.03, "HSE06-D3(BJ)": -0.03, "rev-vdW-DF2": -0.03, "RPBE": -0.03, "ωB97M-V": -0.04}, "agreement": "The slab's 4 methods with dispersion agree on the sign, and span 0.01 eV."}], "states": {"about": "All of these are r²SCAN+rVV10's, unless a key names another method. An atom's number is its place in the cell, and a bonded neighbour is any atom within about 1.3 times the sum of the covalent radii, which at a saddle can be a mere contact. Bader's charges are left out where their basins were doubtful, and on a slab with covalent bonds between like atoms, where their signs can mislead. Löwdin's are on another scale, and are too positive by the electrons that their orbitals miss, as their mean shows. A slab's gap and edges are those of the whole thin slab at its k-points, surface states and underside included, so they aren't the material's own. Those points omit Γ, so they can overstate even the slab's gap, and serve only to compare states. The dipole is the whole cell's, and is positive where its positive end is on top.", "each": [{"state": "C in the top atomic layer", "formula": "Si₂₂₃CH₄₈", "forms_relaxed_by_dft": 1, "bonded_neighbours_Å": {"C11": "H271 1.10, Si27 1.96, Si23 1.96, Si12 1.98"}, "loewdin_charges_e": {"C11": -0.81, "mean of all atoms": 0.04}, "gap_eV": {"r²SCAN+rVV10": 1.36, "HSE06-D3(BJ)": 1.78}, "band_edges_from_the_vacuum_eV": {"r²SCAN+rVV10": {"highest_filled": -4.98, "lowest_empty": -3.62}, "HSE06-D3(BJ)": {"highest_filled": -5.2, "lowest_empty": -3.42}}, "dipole_e_Å": 0.26, "positions_Å": "C11 8.44 7.69 24.09; Si12 10.41 7.69 24.32; Si23 7.90 6.01 23.25; Si27 7.90 9.37 23.24; H271 8.05 7.69 25.12"}, {"state": "C in the second atomic layer", "formula": "Si₂₂₃CH₄₈", "forms_relaxed_by_dft": 1, "bonded_neighbours_Å": {"C23": "Si39 1.96, Si11 1.96, Si7 1.96, Si38 2.00"}, "loewdin_charges_e": {"C23": -0.83, "mean of all atoms": 0.04}, "gap_eV": {"r²SCAN+rVV10": 1.36, "HSE06-D3(BJ)": 1.78}, "band_edges_from_the_vacuum_eV": {"r²SCAN+rVV10": {"highest_filled": -5.02, "lowest_empty": -3.66}, "HSE06-D3(BJ)": {"highest_filled": -5.24, "lowest_empty": -3.46}}, "dipole_e_Å": 0.21, "positions_Å": "Si7 8.26 4.19 24.12; Si11 8.26 7.34 24.12; C23 7.90 5.77 23.00; Si38 6.11 5.77 22.11; Si39 9.44 5.77 21.79"}, {"state": "C in the third atomic layer (between the dimer rows)", "formula": "Si₂₂₃CH₄₈", "forms_relaxed_by_dft": 1, "bonded_neighbours_Å": {"C38": "Si54 2.02, Si58 2.02, Si22 2.03, Si23 2.03"}, "loewdin_charges_e": {"C38": -0.76, "mean of all atoms": 0.04}, "gap_eV": {"r²SCAN+rVV10": 1.35, "HSE06-D3(BJ)": 1.77}, "band_edges_from_the_vacuum_eV": {"r²SCAN+rVV10": {"highest_filled": -5.02, "lowest_empty": -3.68}, "HSE06-D3(BJ)": {"highest_filled": -5.25, "lowest_empty": -3.48}}, "dipole_e_Å": 0.19, "positions_Å": "Si22 4.03 5.77 22.95; Si23 7.50 5.77 22.95; C38 5.77 5.77 21.90; Si54 5.77 4.10 20.76; Si58 5.77 7.43 20.76"}, {"state": "C in the third atomic layer (under a dimer row)", "formula": "Si₂₂₃CH₄₈", "forms_relaxed_by_dft": 1, "bonded_neighbours_Å": {"C39": "Si59 1.97, Si55 1.97, Si23 1.98, Si24 1.98"}, "loewdin_charges_e": {"C39": -0.81, "mean of all atoms": 0.04}, "gap_eV": {"r²SCAN+rVV10": 1.36, "HSE06-D3(BJ)": 1.78}, "band_edges_from_the_vacuum_eV": {"r²SCAN+rVV10": {"highest_filled": -5.0, "lowest_empty": -3.64}, "HSE06-D3(BJ)": {"highest_filled": -5.22, "lowest_empty": -3.45}}, "dipole_e_Å": 0.22, "positions_Å": "Si23 8.06 5.77 22.90; Si24 11.15 5.77 22.90; C39 9.61 5.77 21.67; Si55 9.61 4.12 20.59; Si59 9.61 7.41 20.59"}, {"state": "C in the fourth atomic layer (between the dimer rows)", "formula": "Si₂₂₃CH₄₈", "forms_relaxed_by_dft": 1, "bonded_neighbours_Å": {"C58": "Si74 2.02, Si75 2.02, Si42 2.02, Si38 2.02"}, "loewdin_charges_e": {"C58": -0.76, "mean of all atoms": 0.04}, "gap_eV": {"r²SCAN+rVV10": 1.35, "HSE06-D3(BJ)": 1.77}, "band_edges_from_the_vacuum_eV": {"r²SCAN+rVV10": {"highest_filled": -5.02, "lowest_empty": -3.66}, "HSE06-D3(BJ)": {"highest_filled": -5.24, "lowest_empty": -3.47}}, "dipole_e_Å": 0.2, "positions_Å": "Si38 5.77 6.05 21.76; Si42 5.77 9.33 21.76; C58 5.77 7.69 20.57; Si74 4.15 7.69 19.35; Si75 7.38 7.69 19.35"}, {"state": "C in the fourth atomic layer (under a dimer row)", "formula": "Si₂₂₃CH₄₈", "forms_relaxed_by_dft": 1, "bonded_neighbours_Å": {"C59": "Si39 1.98, Si43 1.98, Si75 1.99, Si76 1.99"}, "loewdin_charges_e": {"C59": -0.79, "mean of all atoms": 0.04}, "gap_eV": {"r²SCAN+rVV10": 1.35, "HSE06-D3(BJ)": 1.77}, "band_edges_from_the_vacuum_eV": {"r²SCAN+rVV10": {"highest_filled": -5.0, "lowest_empty": -3.65}, "HSE06-D3(BJ)": {"highest_filled": -5.22, "lowest_empty": -3.45}}, "dipole_e_Å": 0.22, "positions_Å": "Si39 9.61 6.05 21.53; Si43 9.61 9.32 21.53; C59 9.61 7.69 20.41; Si75 7.93 7.69 19.34; Si76 11.29 7.69 19.34"}, {"state": "C in the sixth atomic layer", "formula": "Si₂₂₃CH₄₈", "forms_relaxed_by_dft": 1, "bonded_neighbours_Å": {"C87": "Si102 2.00, Si75 2.01, Si71 2.01, Si103 2.02"}, "loewdin_charges_e": {"C87": -0.78, "mean of all atoms": 0.04}, "gap_eV": {"r²SCAN+rVV10": 1.34, "HSE06-D3(BJ)": 1.76}, "band_edges_from_the_vacuum_eV": {"r²SCAN+rVV10": {"highest_filled": -5.0, "lowest_empty": -3.65}, "HSE06-D3(BJ)": {"highest_filled": -5.22, "lowest_empty": -3.46}}, "dipole_e_Å": 0.21, "positions_Å": "Si71 7.65 4.12 18.96; Si75 7.65 7.41 18.96; C87 7.66 5.77 17.80; Si102 6.04 5.77 16.62; Si103 9.33 5.77 16.67"}, {"state": "C in the ninth atomic layer", "formula": "Si₂₂₃CH₄₈", "forms_relaxed_by_dft": 1, "bonded_neighbours_Å": {"C139": "Si122 2.01, Si151 2.01, Si155 2.01, Si123 2.02"}, "loewdin_charges_e": {"C139": -0.77, "mean of all atoms": 0.04}, "gap_eV": {"r²SCAN+rVV10": 1.34, "HSE06-D3(BJ)": 1.76}, "band_edges_from_the_vacuum_eV": {"r²SCAN+rVV10": {"highest_filled": -5.0, "lowest_empty": -3.66}, "HSE06-D3(BJ)": {"highest_filled": -5.22, "lowest_empty": -3.46}}, "dipole_e_Å": 0.21, "positions_Å": "Si122 6.05 7.69 14.86; Si123 9.33 7.69 14.90; C139 7.69 7.69 13.72; Si151 7.69 6.04 12.56; Si155 7.69 9.34 12.56"}]}, "run_times": ["r²SCAN+rVV10 relaxation in our DFT code, with the learned potential PET-MAD choosing the steps, 8 runs (272 atoms): 145 to 231 s each on 16 vCPUs (AMD EPYC, Intel Xeon).", "r²SCAN+rVV10 single point in our DFT code, with a search for lower electronic states, 7 runs (272 atoms): 263 to 356 s each on 16 vCPUs (AMD EPYC, Intel Xeon).", "rev-vdW-DF2 single point in our DFT code, with a search for lower electronic states, 8 runs (272 atoms): 175 to 268 s each on 16 vCPUs (AMD EPYC, Intel Xeon).", "RPBE single point in our DFT code, with a search for lower electronic states, 8 runs (272 atoms): 147 to 188 s each on 16 vCPUs (AMD EPYC, Intel Xeon).", "HSE06-D3(BJ) single point in our DFT code, with a search for lower electronic states, 8 runs (272 atoms): 32 to 38 s each on one H200.", "ωB97M-V single point in our DFT code, with a search for lower electronic states, 8 runs (272 atoms): 131 to 146 s each on one H200.", "a run of our DFT code that needed more memory (272 atoms): 333 s on 16 vCPUs (AMD EPYC).", "r²SCAN+rVV10 single point in our DFT code, with a search for lower electronic states (272 atoms): 223 s on 32 vCPUs (AMD EPYC)."]}